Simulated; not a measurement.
{"fragment": "SiBr2(CH3)2", "formula": "SiC2H6Br2", "face": "Mo(110)", "about": "Part of a network of reactions for the thermal atomic layer deposition of Mo on itself. The slab was cut from the crystal at rev-vdW-DF2's lattice (a = 3.149 Å), and is 6.7 Å thick, with its lowest 50% of atoms held. In rev-vdW-DF2's tests of this slab with Cl, CO and an adatom, a finer k-mesh than the energies' moved an energy of adsorption by up to 0.03 eV (1.5%), a wider cell (where the site was the same) by 0.02 eV (0.8%), and more held layers by 0.02 eV (0.9%), where the percentages are of those energies' mean size. ", "method": "Plane-wave PAW DFT. rev-vdW-DF2 made the structures and vibrations, from starts that learned potentials proposed, and r²SCAN+rVV10, optB88-vdW and RPBE are single points on those structures. optB88-vdW is close kin to rev-vdW-DF2, so their agreement shows little, and RPBE has no dispersion, so it binds large fragments too weakly. A star marks what is adsorbed. Each fragment is alone in its cell on a clean face, where a film that grows is crowded and rough. Energies are electronic, with no zero-point energy unless they say so. The slab is Mo64, with its lowest 32 atoms held, in a cell of 1.12 nm² by 25 Å, with a dipole correction. Its k-mesh is 2×2 shifted for structures and 3×3 for energies, which are extrapolated from a Gaussian smearing of 0.2 eV. Each energy had a search for lower electronic states. rev-vdW-DF2's also tested for a magnet, and the other methods have spin only where it found one. Free molecules and solids were relaxed in rev-vdW-DF2 too, in cells and meshes of their own, and each method has one cutoff for them and the slab. Atoms count as bonded within 1.22 times the sum of their covalent radii plus 0.1 Å, and hollows of different stacking aren't told apart. Wavenumbers are with the slab held still, so by the reduced mass the stretch of a bond to one of its atoms is too low, by up to about half where that atom is much the lighter.", "search": "The learned potential PET-MAD relaxed 112 starts, which were made by bringing the free molecule down onto the face, so a form that lies behind a barrier isn't among them. It then tried 96 changes to the lowest. Another learned potential relaxed 144 more starts. DFT relaxed 5 of the proposed structures.", "known_errors": ["Against 9 binding energies of H, O and small molecules on Ru, Rh and Ir, derived from measurements, the mean absolute error was 0.33 eV (29% of the mean size) in rev-vdW-DF2, 0.49 (43%) in r²SCAN+rVV10, 0.33 (29%) in optB88-vdW and 0.29 (25%) in RPBE. In rev-vdW-DF2, all of them were too strong. RPBE's error is mostly that of NH₃ and two alkanes, which it binds too weakly or not at all. In rev-vdW-DF2, 7 differences between them of over 0.2 eV (0.61 on average) were 25% off, and 100% had the right sign. So rev-vdW-DF2 missed our pass mark (0.2 eV and 25%, with differences under 50% off and 85% right in sign). Trends between faces are barely tested. No measured case had a halogen, a precursor or a large ligand, or was on Mo or a compound.", "A random 75 early fragments were searched again, about three times as hard and from another seed. In rev-vdW-DF2 that found a state over 0.1 eV lower (3% of a mean formation energy) in 6 of them, by at most 0.8 eV. The larger ones among them had had about 50 to 65 starts on PET-MAD, where later ones have 112."], "adsorption_energy_eV": {"reaction": "SiBr2(CH3)2(g) → SiBr2(CH3)2*", "rev-vdW-DF2": -0.95, "r²SCAN+rVV10": -1.06, "optB88-vdW": -1.01, "RPBE": 0.15, "range": "1.21 eV, 153% of their mean size (0.11 eV without RPBE)", "signs": "differ, but only by RPBE's"}, "formation_energy_eV": {"reaction": "2 CH4(g) + SiH4(g) + 2 HBr(g) → SiBr2(CH3)2* + 4 H2(g)", "rev-vdW-DF2": -2.31, "r²SCAN+rVV10": -2.48, "optB88-vdW": -2.42, "RPBE": -0.8, "range": "1.68 eV, 84% of their mean size (0.17 eV without RPBE)", "signs": "agree"}, "desorption": {"about": "Whole, by detailed balance with an ideal gas, assuming that every collision sticks with no barrier, on 15 sites a nm². It may react sooner. The adsorbate's atoms vibrate harmonically on a rigid slab, with imaginary modes and those under 50 cm⁻¹ raised to that, which understates the entropy of what is loosely bound.", "°C": [200, 300, 400], "rev-vdW-DF2_zero_point_change_on_adsorbing_eV": -0.01, "free_energy_of_adsorption_at_10_Pa_eV": {"rev-vdW-DF2": [0.31, 0.56, 0.81], "r²SCAN+rVV10": [0.2, 0.45, 0.7], "optB88-vdW": [0.25, 0.5, 0.75]}, "log10_rate_constant_per_s": {"rev-vdW-DF2": [7.1, 8.7, 9.7], "r²SCAN+rVV10": [5.9, 7.7, 8.9], "optB88-vdW": [6.4, 8.1, 9.3], "range": [1.2, 1.0, 0.8]}, "unbound_at_this_structure_or_too_weakly_bound_for_a_rate_in": ["RPBE"]}, "in_rev-vdW-DF2": {"bonded": "Br to 1 Mo (×2)", "bonds_to_the_slab_Å": {"Br10–Mo(s)": [2.79], "Br11–Mo(s)": [2.79]}, "own_bonds_Å": {"C1–Si5": 1.85, "Si5–C6": 1.86, "Si5–Br10": 2.29, "Si5–Br11": 2.29}, "bader_charge_e": -0.07, "bader_charges_e": {"C1": -0.77, "Si5": 2.56, "C6": -0.73, "Br10": -0.67, "Br11": -0.67}, "work_function_eV": {"clean": 4.84, "with_it": 3.43}, "d_band_centre_of_the_bonded_atoms_when_clean_eV": -0.21, "largest_move_of_a_slab_atom_Å": 0.07, "wavenumbers_cm-1": "22 23 37 49 74 77 115 125 142 155 170 175 190 301 364 653 684 732 778 783 833 1237 1242 1373 1377 1398 1405 2890 2943 2977 3017 3022 3039", "poses_and_their_eV_above_it_on_the_structures_mesh": [["Br to 1 Mo (×2)", 0.0], ["Br to 1 Mo; Br to 2 Mo", 0.05], ["Br to 1 Mo (×2)", 0.05]], "structure_Å": "C1 0.00 0.00 3.84; H2 -0.84 -0.51 4.34; H3 0.19 0.96 4.33; H4 -0.30 0.21 2.79; Si5 1.51 -1.06 3.92; C6 2.10 -1.48 5.64; H7 2.34 -0.55 6.19; H8 1.32 -2.02 6.18; H9 3.00 -2.11 5.60; Br10 1.14 -3.05 2.84; Br11 3.25 -0.04 2.84; Mo(s) 1.10 -2.71 0.07; Mo(s) 2.93 -0.12 0.07"}, "run_times": ["a search for a fragment's poses with the learned potential PET-MAD (75 atoms): 295 s on 16 vCPUs (AMD EPYC).", "relaxations with a learned potential, and not DFT (75 atoms): 21 s on one shared H100.", "rev-vdW-DF2 relaxation of a slab, 6 runs (64 to 75 atoms): 29 to 273 s each on 16 vCPUs (AMD EPYC, Intel Xeon).", "rev-vdW-DF2 single point on a slab, with a search for lower electronic states, 4 runs (64 to 75 atoms): 20 to 341 s each on 16 vCPUs (AMD EPYC).", "r²SCAN+rVV10 single point on a slab, with a search for lower electronic states, 2 runs (64 to 75 atoms): 151 to 166 s each on 16 vCPUs (AMD EPYC).", "optB88-vdW single point on a slab, with a search for lower electronic states, 2 runs (64 to 75 atoms): 41 to 62 s each on 16 vCPUs (AMD EPYC).", "RPBE single point on a slab, with a search for lower electronic states, 2 runs (64 to 75 atoms): 45 to 46 s each on 16 vCPUs (AMD EPYC).", "rev-vdW-DF2 force constants of an adsorbate by finite differences in the DFT code, 2 runs (75 atoms): 894 to 1,518 s each on 16 vCPUs (Intel Xeon)."]}